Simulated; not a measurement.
{"formula": "Na6Mg(SO4)4", "space_group": "P2_1/c", "property": "refractive index and optical absorption", "method": {"name": "r²SCAN by independent particles, moved to HSE06's gap, without excitons, local fields, phonons or spin–orbit coupling", "program": "dft", "known_error": "In our tests on 54 crystals with direct gaps over 1.2 eV, it missed the refractive index measured below the gap by 3% on average, while Abbe numbers were about a quarter too high, and absorption near the edge was often only half the measured."}, "notes": ["The onsets share the error of HSE06's gap. In our tests on 19 crystals other than halides to which it gave over 6 eV, HSE06 missed the measured gap, mostly an edge of absorption, by 0.65 eV on average, and was usually too narrow.", "The remaining notes are on the crystal's structure and ground state.", "The gap in r²SCAN is typically 20 to 30% too narrow, by our tests."], "values": {"refractive_index_at_long_wavelengths": 1.52, "electronic_permittivity": 2.32, "refractive_index_at_589_nm": 1.53, "birefringence_at_long_wavelengths": 0.004, "birefringence_at_589_nm": 0.004, "abbe_number": 86, "onset_of_direct_absorption_at_1_per_μm_eV": 8.64, "onset_above_band_gap_eV": 1.22, "onset_of_direct_absorption_at_10_per_μm_eV": 9.43, "direct_absorption_at_589_nm_per_μm": 0, "efficiency_of_an_ideal_solar_cell_0.5_μm_thick_by_direct_absorption_percent": 0.0}, "measured": ["Measured: refractive index 1.488 (vanthoffite, single crystal, at 589 nm).", "Measured: size of the birefringence 0.004 (vanthoffite, single crystal, at 589 nm)."], "structure": {"cell": {"a": 9.725, "b": 9.165, "c": 8.131, "beta": 113.27}, "sites": [["Na", "4e", 0.1128, 0.1354, 0.683], ["Na", "4e", 0.3129, 0.5149, 0.9652], ["Na", "4e", 0.4455, 0.6517, 0.5911], ["Mg", "2a", 0, 0, 0], ["S", "4e", 0.1411, 0.6945, 0.2225], ["S", "4e", 0.339, 0.1481, 0.1532], ["O", "4e", 0.0295, 0.685, 0.6554], ["O", "4e", 0.0988, 0.603, 0.3449], ["O", "4e", 0.135, 0.6035, 0.0697], ["O", "4e", 0.1985, 0.0953, 0.1682], ["O", "4e", 0.2918, 0.7429, 0.8159], ["O", "4e", 0.3328, 0.1911, 0.6396], ["O", "4e", 0.355, 0.0839, 0.9964], ["O", "4e", 0.4648, 0.1033, 0.3202]], "relaxed_in": "r²SCAN", "starting_structure": "a measured one from the Crystallography Open Database"}, "ground_state": {"method": "r²SCAN", "program": "dft", "energy_above_hull_meV_per_atom": 0, "magnetic_order": "none"}, "notes_on_the_results": {"notes": ["Every transition is moved up by 1.17 eV, which makes the least direct gap 7.45 eV, as in HSE06. The band gap in HSE06 is 7.42 eV, and without phonons nothing is absorbed between the two.", "The transition across r²SCAN's least direct gap, at Γ, is forbidden or nearly so: its Kane energy 2|p|²/m is under 0.01 eV. The first transition at that point whose mean Kane energy is 1 eV or more lies 1.72 eV higher.", "Direct absorption that is under 1 per μm, but can still matter in a thick piece, begins at the least direct gap of 7.45 eV.", "Some polarisation reaches 1 per μm at 8.60 eV, and at 8.70 eV all of them do, a spread of 0.10 eV. The first polarisation lies at 13° from a and the last at 9° from c, 89° apart.", "Up to 14 eV, the mean ε₂, smoothed by 0.1 eV, has a peak of 3.6 at 11.5 eV."]}, "run_times": {"this_property": ["HSE06 single point with band energies (54 atoms, 12 k-points, bands at 6 k-points): 34 s on 32 vCPUs (AMD EPYC).", "r²SCAN single point with independent-particle optics (54 atoms, 30 k-points, 342 bands, k·p interpolation between the k-points): 74 s on 16 vCPUs (AMD EPYC).", "r²SCAN single point with independent-particle optics (54 atoms, 30 k-points, 1 k-point for the optics, 104 empty bands): 28 s on 16 vCPUs (AMD EPYC).", "Together these used 45 vCPU-minutes."]}}